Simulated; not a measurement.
{"material": "amorphous ScYO₃ on 4H-SiC", "family": "amorphous insulators on GaN and silicon carbide", "design": {"channel": "4H-SiC", "host": "Y", "guest": "Sc", "share": 0.5, "nitrogen": 0}, "what": "one periodic stack of amorphous ScYO₃ and 4H-SiC(0001), with two interfaces", "formula": "Sc19Y19C120H24O69Si120", "method": "Quenched from the melt with the learned potential PET-MAD, and partly relaxed in r²SCAN with the channel's inner planes held. The barriers use this stack's line-up, HSE06 edges for the channel, and dielectric-dependent PBE0 edges for the vibrating glass. The channel is two mirrored halves, whose backs are capped with hydrogen and face each other across a gap.", "check_against_measurements": {"summary": "Barriers for holes were compared with 18 photoemission values from three groups, mostly of simple oxides on GaN. A change of insulator within one group's values was 0.63 eV off, against 1.03 eV for predicting no change, but among the metal oxides alone it was hardly better than predicting no change. Barriers for electrons failed the same check (1.6 eV off, no better than no change), and oxynitrides, the interface's own dipole and the other properties are unchecked.", "properties": {"barrier for holes": {"bar": "missed, with an error in a change of 0.63 eV, where 0.5 was allowed and predicting no change gives 1.03", "least_change_taken_as_resolved": "0.65 eV"}}, "failed": {"barrier for electrons": "an error in a change of 1.63 eV, against a bar of 0.50 and 1.60 for predicting no change"}}, "known_limit": "Against 12 measured cases on GaN and SiC, ten of this method's conduction edges were within about 0.8 eV, as often high as low. MgO's was about 3 eV too low, and that of an oxide of Al and Ti 1.5 eV too high. So a change in the barrier for electrons between insulators was no better than predicting none.", "caveats": ["By our own rule, a cell is partly crystallised if its cations' strongest Bragg peak is over half a perfect crystal's. Glassy ones have 0.15 to 0.4 of it, and some lie between.", "The hybrid's gaps of these glasses can miss those of real films by about 2 eV either way. Silica's is 9.9 eV against a measured 8.9 (Afanas'ev and Stesmans, 2000), and MgO's barriers on GaN are 2.3 eV for holes and 0.1 for electrons, against a measured 1.2 and 2.8 (Supardan and colleagues, 2019)."], "quench_ps": 13.8, "partly_crystallised": false, "strongest_bragg_peak_of_the_cations": 0.32, "barriers_ev": {"electrons": 0.392, "holes": 2.348}, "r2scan_gap_at_one_k_point_ev": 2.219, "largest_force_left_ev_angstrom": 0.08, "structure_from_learned_potential": {"lattice_angstrom": [[9.228, 5.328, 0.0], [-9.228, 5.328, 0.0], [0.0, 0.0, 44.769]], "sites_fractional": [["Si", 0.0002, 0.4969, 0.612], ["Si", 0.1673, 0.8325, 0.6128], ["Si", 0.9951, 0.9919, 0.6113], ["Si", 0.1676, 0.3324, 0.6114], ["Si", 0.3342, 0.6655, 0.6135], ["Si", 0.3405, 0.1665, 0.6107], ["Si", 0.501, 0.4982, 0.6126], ["Si", 0.6651, 0.8301, 0.6127], ["Si", 0.5014, 0.9992, 0.6115], ["Si", 0.6678, 0.332, 0.612], ["Si", 0.8345, 0.6642, 0.6126], ["Si", 0.8339, 0.1637, 0.6118], ["C", 0.1676, 0.6648, 0.599], ["C", 0.3337, 0.9978, 0.5975], ["C", 0.1666, 0.1631, 0.5991], ["C", 0.3345, 0.4988, 0.5985], ["C", 0.4999, 0.8301, 0.5983], ["C", 0.5033, 0.3348, 0.5975], ["C", 0.6676, 0.6647, 0.5989], ["C", 0.8312, 0.9964, 0.5979], ["C", 0.6691, 0.167, 0.598], ["C", 0.8346, 0.499, 0.5983], ["C", 0.9991, 0.8292, 0.5978], ["C", 0.0009, 0.3311, 0.5979], ["Si", 0.1671, 0.6665, 0.5564], ["Si", 0.3331, 0.9993, 0.5558], ["Si", 0.1665, 0.1659, 0.5561], ["Si", 0.3337, 0.5002, 0.5561], ["Si", 0.4998, 0.8324, 0.5562], ["Si", 0.5008, 0.3339, 0.5556], ["Si", 0.6668, 0.6664, 0.5563], ["Si", 0.8324, 0.9991, 0.5558], ["Si", 0.6672, 0.1669, 0.5559], ["Si", 0.8336, 0.5001, 0.556], ["Si", 0.9996, 0.8323, 0.5558], ["Si", 0.0001, 0.3331, 0.5558], ["C", 0.1667, 0.5, 0.5419], ["C", 0.3333, 0.8333, 0.5419], ["C", 0.1667, 1.0, 0.5419], ["C", 0.3333, 0.3333, 0.5419], ["C", 0.5, 0.6667, 0.5419], ["C", 0.5, 0.1667, 0.5419], ["C", 0.6667, 0.5, 0.5419], ["C", 0.8333, 0.8333, 0.5419], ["C", 0.6667, 1.0, 0.5419], ["C", 0.8333, 0.3333, 0.5419], ["C", 0.0, 0.6667, 0.5419], ["C", 0.0, 0.1667, 0.5419], ["Si", 0.1667, 0.5, 0.4996], ["Si", 0.3333, 0.8333, 0.4996], ["Si", 0.1667, 1.0, 0.4996], ["Si", 0.3333, 0.3333, 0.4996], ["Si", 0.5, 0.6667, 0.4996], ["Si", 0.5, 0.1667, 0.4996], ["Si", 0.6667, 0.5, 0.4996], ["Si", 0.8333, 0.8333, 0.4996], ["Si", 0.6667, 1.0, 0.4996], ["Si", 0.8333, 0.3333, 0.4996], ["Si", 0.0, 0.6667, 0.4996], ["Si", 0.0, 0.1667, 0.4996], ["C", 0.1667, 0.6667, 0.4856], ["C", 0.3333, 0.0, 0.4856], ["C", 0.1667, 0.1667, 0.4856], ["C", 0.3333, 0.5, 0.4856], ["C", 0.5, 0.8333, 0.4856], ["C", 0.5, 0.3333, 0.4856], ["C", 0.6667, 0.6667, 0.4856], ["C", 0.8333, 0.0, 0.4856], ["C", 0.6667, 0.1667, 0.4856], ["C", 0.8333, 0.5, 0.4856], ["C", 0.0, 0.8333, 0.4856], ["C", 0.0, 0.3333, 0.4856], ["Si", 0.1667, 0.6667, 0.4434], ["Si", 0.3333, 0.0, 0.4434], ["Si", 0.1667, 0.1667, 0.4434], ["Si", 0.3333, 0.5, 0.4434], ["Si", 0.5, 0.8333, 0.4434], ["Si", 0.5, 0.3333, 0.4434], ["Si", 0.6667, 0.6667, 0.4434], ["Si", 0.8333, 0.0, 0.4434], ["Si", 0.6667, 0.1667, 0.4434], ["Si", 0.8333, 0.5, 0.4434], ["Si", 0.0, 0.8333, 0.4434], ["Si", 0.0, 0.3333, 0.4434], ["C", 1.0, 0.5, 0.4295], ["C", 0.1667, 0.8333, 0.4295], ["C", 0.0, 0.0, 0.4295], ["C", 0.1667, 0.3333, 0.4295], ["C", 0.3333, 0.6667, 0.4295], ["C", 0.3333, 0.1667, 0.4295], ["C", 0.5, 0.5, 0.4295], ["C", 0.6667, 0.8333, 0.4295], ["C", 0.5, 1.0, 0.4295], ["C", 0.6667, 0.3333, 0.4295], ["C", 0.8333, 0.6667, 0.4295], ["C", 0.8333, 0.1667, 0.4295], ["Si", 1.0, 0.5, 0.3872], ["Si", 0.1667, 0.8333, 0.3872], ["Si", 0.0, 0.0, 0.3872], ["Si", 0.1667, 0.3333, 0.3872], ["Si", 0.3333, 0.6667, 0.3872], ["Si", 0.3333, 0.1667, 0.3872], ["Si", 0.5, 0.5, 0.3872], ["Si", 0.6667, 0.8333, 0.3872], ["Si", 0.5, 1.0, 0.3872], ["Si", 0.6667, 0.3333, 0.3872], ["Si", 0.8333, 0.6667, 0.3872], ["Si", 0.8333, 0.1667, 0.3872], ["C", 0.1667, 0.6667, 0.3731], ["C", 0.3333, 0.0, 0.3731], ["C", 0.1667, 0.1667, 0.3731], ["C", 0.3333, 0.5, 0.3731], ["C", 0.5, 0.8333, 0.3731], ["C", 0.5, 0.3333, 0.3731], ["C", 0.6667, 0.6667, 0.3731], ["C", 0.8333, 0.0, 0.3731], ["C", 0.6667, 0.1667, 0.3731], ["C", 0.8333, 0.5, 0.3731], ["C", 0.0, 0.8333, 0.3731], ["C", 0.0, 0.3333, 0.3731], ["H", 0.1667, 0.6667, 0.3492], ["H", 0.3333, 0.0, 0.3492], ["H", 0.1667, 0.1667, 0.3492], ["H", 0.3333, 0.5, 0.3492], ["H", 0.5, 0.8333, 0.3492], ["H", 0.5, 0.3333, 0.3492], ["H", 0.6667, 0.6667, 0.3492], ["H", 0.8333, 0.0, 0.3492], ["H", 0.6667, 0.1667, 0.3492], ["H", 0.8333, 0.5, 0.3492], ["H", 0.0, 0.8333, 0.3492], ["H", 0.0, 0.3333, 0.3492], ["Si", 0.9974, 0.5054, 0.9996], ["Si", 0.1782, 0.8415, 0.9998], ["Si", 0.0015, 0.0071, 0.9985], ["Si", 0.1663, 0.3416, 0.9988], ["Si", 0.3309, 0.6701, 0.9988], ["Si", 0.334, 0.1741, 0.9985], ["Si", 0.5019, 0.5062, 0.0013], ["Si", 0.6645, 0.8423, 0.997], ["Si", 0.5051, 0.0183, 0.001], ["Si", 0.669, 0.344, 0.9995], ["Si", 0.8395, 0.6754, 0.0009], ["Si", 0.8363, 0.1747, 0.9995], ["C", 0.1668, 0.6698, 0.0138], ["C", 0.3358, 0.0102, 0.0146], ["C", 0.1666, 0.174, 0.0126], ["C", 0.3337, 0.5055, 0.0136], ["C", 0.4984, 0.8405, 0.0123], ["C", 0.5006, 0.3382, 0.014], ["C", 0.6694, 0.676, 0.0128], ["C", 0.8332, 0.0043, 0.0126], ["C", 0.6734, 0.1789, 0.0144], ["C", 0.8344, 0.5072, 0.0146], ["C", 0.0073, 0.8425, 0.0132], ["C", 0.0019, 0.3401, 0.0137], ["Si", 0.1667, 0.6671, 0.056], ["Si", 0.3335, 0.0019, 0.0563], ["Si", 0.1665, 0.1679, 0.0556], ["Si", 0.3328, 0.5007, 0.0561], ["Si", 0.4997, 0.8343, 0.0554], ["Si", 0.5, 0.3335, 0.0561], ["Si", 0.6672, 0.6688, 0.0558], ["Si", 0.833, 0.0003, 0.0555], ["Si", 0.6681, 0.169, 0.0563], ["Si", 0.8335, 0.5009, 0.0564], ["Si", 0.0017, 0.8352, 0.0558], ["Si", 0.0004, 0.3343, 0.056], ["C", 0.1667, 0.5, 0.0702], ["C", 0.3333, 0.8333, 0.0702], ["C", 0.1667, 1.0, 0.0702], ["C", 0.3333, 0.3333, 0.0702], ["C", 0.5, 0.6667, 0.0702], ["C", 0.5, 0.1667, 0.0702], ["C", 0.6667, 0.5, 0.0702], ["C", 0.8333, 0.8333, 0.0702], ["C", 0.6667, 1.0, 0.0702], ["C", 0.8333, 0.3333, 0.0702], ["C", 0.0, 0.6667, 0.0702], ["C", 0.0, 0.1667, 0.0702], ["Si", 0.1667, 0.5, 0.1125], ["Si", 0.3333, 0.8333, 0.1125], ["Si", 0.1667, 1.0, 0.1125], ["Si", 0.3333, 0.3333, 0.1125], ["Si", 0.5, 0.6667, 0.1125], ["Si", 0.5, 0.1667, 0.1125], ["Si", 0.6667, 0.5, 0.1125], ["Si", 0.8333, 0.8333, 0.1125], ["Si", 0.6667, 1.0, 0.1125], ["Si", 0.8333, 0.3333, 0.1125], ["Si", 0.0, 0.6667, 0.1125], ["Si", 0.0, 0.1667, 0.1125], ["C", 0.1667, 0.6667, 0.1266], ["C", 0.3333, 0.0, 0.1266], ["C", 0.1667, 0.1667, 0.1266], ["C", 0.3333, 0.5, 0.1266], ["C", 0.5, 0.8333, 0.1266], ["C", 0.5, 0.3333, 0.1266], ["C", 0.6667, 0.6667, 0.1266], ["C", 0.8333, 0.0, 0.1266], ["C", 0.6667, 0.1667, 0.1266], ["C", 0.8333, 0.5, 0.1266], ["C", 0.0, 0.8333, 0.1266], ["C", 0.0, 0.3333, 0.1266], ["Si", 0.1667, 0.6667, 0.1687], ["Si", 0.3333, 0.0, 0.1687], ["Si", 0.1667, 0.1667, 0.1687], ["Si", 0.3333, 0.5, 0.1687], ["Si", 0.5, 0.8333, 0.1687], ["Si", 0.5, 0.3333, 0.1687], ["Si", 0.6667, 0.6667, 0.1687], ["Si", 0.8333, 0.0, 0.1687], ["Si", 0.6667, 0.1667, 0.1687], ["Si", 0.8333, 0.5, 0.1687], ["Si", 0.0, 0.8333, 0.1687], ["Si", 0.0, 0.3333, 0.1687], ["C", 1.0, 0.5, 0.1827], ["C", 0.1667, 0.8333, 0.1827], ["C", 0.0, 0.0, 0.1827], ["C", 0.1667, 0.3333, 0.1827], ["C", 0.3333, 0.6667, 0.1827], ["C", 0.3333, 0.1667, 0.1827], ["C", 0.5, 0.5, 0.1827], ["C", 0.6667, 0.8333, 0.1827], ["C", 0.5, 1.0, 0.1827], ["C", 0.6667, 0.3333, 0.1827], ["C", 0.8333, 0.6667, 0.1827], ["C", 0.8333, 0.1667, 0.1827], ["Si", 1.0, 0.5, 0.225], ["Si", 0.1667, 0.8333, 0.225], ["Si", 0.0, 0.0, 0.225], ["Si", 0.1667, 0.3333, 0.225], ["Si", 0.3333, 0.6667, 0.225], ["Si", 0.3333, 0.1667, 0.225], ["Si", 0.5, 0.5, 0.225], ["Si", 0.6667, 0.8333, 0.225], ["Si", 0.5, 1.0, 0.225], ["Si", 0.6667, 0.3333, 0.225], ["Si", 0.8333, 0.6667, 0.225], ["Si", 0.8333, 0.1667, 0.225], ["C", 0.1667, 0.6667, 0.2391], ["C", 0.3333, 0.0, 0.2391], ["C", 0.1667, 0.1667, 0.2391], ["C", 0.3333, 0.5, 0.2391], ["C", 0.5, 0.8333, 0.2391], ["C", 0.5, 0.3333, 0.2391], ["C", 0.6667, 0.6667, 0.2391], ["C", 0.8333, 0.0, 0.2391], ["C", 0.6667, 0.1667, 0.2391], ["C", 0.8333, 0.5, 0.2391], ["C", 0.0, 0.8333, 0.2391], ["C", 0.0, 0.3333, 0.2391], ["H", 0.1667, 0.6667, 0.263], ["H", 0.3333, 0.0, 0.263], ["H", 0.1667, 0.1667, 0.263], ["H", 0.3333, 0.5, 0.263], ["H", 0.5, 0.8333, 0.263], ["H", 0.5, 0.3333, 0.263], ["H", 0.6667, 0.6667, 0.263], ["H", 0.8333, 0.0, 0.263], ["H", 0.6667, 0.1667, 0.263], ["H", 0.8333, 0.5, 0.263], ["H", 0.0, 0.8333, 0.263], ["H", 0.0, 0.3333, 0.263], ["O", 0.5347, 0.2437, 0.7508], ["O", 0.1544, 0.6001, 0.77], ["Y", 0.4624, 0.8696, 0.6846], ["O", 0.785, 0.3171, 0.7803], ["Y", 0.6961, 0.1665, 0.7325], ["O", 0.2526, 0.5432, 0.8959], ["Y", 0.5346, 0.1987, 0.8017], ["O", 0.843, 0.8319, 0.7005], ["O", 0.537, 0.6283, 0.825], ["O", 0.6808, 0.0867, 0.9127], ["O", 0.9633, 0.3863, 0.9066], ["Y", 0.8416, 0.9023, 0.7509], ["O", 0.9706, 0.1135, 0.8843], ["O", 0.4824, 0.1622, 0.8514], ["Y", 0.0757, 0.3494, 0.8673], ["Y", 0.2076, 0.7828, 0.8608], ["O", 0.8342, 0.659, 0.6503], ["Y", 0.5801, 0.0307, 0.869], ["O", 0.6676, 0.3381, 0.6487], ["Sc", 0.9921, 0.3232, 0.6766], ["O", 0.4856, 0.0986, 0.7033], ["O", 0.1414, 0.7752, 0.8123], ["Sc", 0.0221, 0.8152, 0.6812], ["O", 0.5874, 0.432, 0.7983], ["O", 0.1769, 0.9802, 0.7031], ["O", 0.36, 0.1813, 0.6469], ["Sc", 0.3346, 0.4985, 0.6772], ["O", 0.5128, 0.8167, 0.7756], ["O", 0.6544, 0.854, 0.9599], ["Sc", 0.1375, 0.5084, 0.9349], ["O", 0.6607, 0.0705, 0.819], ["Sc", 0.8999, 0.5428, 0.8805], ["Y", 0.3743, 0.4206, 0.8055], ["Sc", 0.8507, 0.1848, 0.7977], ["O", 0.3341, 0.9887, 0.7754], ["O", 0.3874, 0.8857, 0.8931], ["Sc", 0.7374, 0.6463, 0.812], ["O", 0.6532, 0.8563, 0.8636], ["Y", 0.8399, 0.0209, 0.9295], ["Y", 0.9865, 0.5347, 0.8033], ["O", 0.4759, 0.4605, 0.906], ["Y", 0.4567, 0.8767, 0.9385], ["O", 0.6634, 0.479, 0.6997], ["O", 0.8422, 0.3341, 0.703], ["Sc", 0.7775, 0.2935, 0.9334], ["O", 0.2017, 0.8456, 0.9636], ["O", 0.2966, 0.3716, 0.8532], ["Y", 0.1737, 0.1391, 0.6735], ["Sc", 0.8203, 0.9908, 0.6776], ["Sc", 0.4601, 0.6599, 0.7451], ["O", 0.8348, 0.8096, 0.9104], ["O", 0.0288, 0.3241, 0.8163], ["Sc", 0.5072, 0.2762, 0.6811], ["O", 0.3305, 0.1883, 0.9619], ["O", 0.5006, 0.5008, 0.6498], ["O", 0.9986, 0.0055, 0.9613], ["Y", 0.0308, 0.8359, 0.9372], ["O", 0.0402, 0.5389, 0.8511], ["O", 0.9876, 0.4979, 0.9631], ["Sc", 0.135, 0.6116, 0.7265], ["O", 0.3322, 0.7648, 0.7249], ["O", 0.983, 0.9768, 0.6481], ["O", 0.5129, 0.0496, 0.9655], ["O", 0.0015, 0.1582, 0.6982], ["Y", 0.1275, 0.9655, 0.8007], ["O", 0.8437, 0.1818, 0.9629], ["Sc", 0.3422, 0.3519, 0.9405], ["O", 0.1692, 0.3356, 0.6488], ["O", 0.3201, 0.6629, 0.9615], ["O", 0.6756, 0.3635, 0.9631], ["Y", 0.6879, 0.4851, 0.752], ["Sc", 0.3338, 0.0788, 0.7353], ["O", 0.6687, 0.8263, 0.6499], ["O", 0.1605, 0.454, 0.7056], ["O", 0.0994, 0.0538, 0.7572], ["Sc", 0.5967, 0.8431, 0.8179], ["O", 0.495, 0.6568, 0.6997], ["Sc", 0.8347, 0.4864, 0.677], ["O", 0.1587, 0.8334, 0.6486], ["Y", 0.4527, 0.5977, 0.8737], ["O", 0.3087, 0.1887, 0.8108], ["O", 0.8337, 0.6521, 0.8496], ["O", 0.1735, 0.3589, 0.9607], ["Y", 0.6795, 0.5518, 0.9326], ["O", 0.8519, 0.6811, 0.9644], ["O", 0.4998, 0.5038, 0.9645], ["O", 0.3248, 0.4534, 0.7603], ["Y", 0.8859, 0.8929, 0.8652], ["O", 0.9865, 0.4784, 0.6487], ["O", 0.505, 0.0013, 0.6469], ["Y", 0.1295, 0.2641, 0.7404], ["O", 0.3966, 0.8068, 0.8312], ["O", 0.6764, 0.9769, 0.7078], ["Sc", 0.3081, 0.1786, 0.8557], ["O", 0.8766, 0.1278, 0.7563], ["O", 0.731, 0.4198, 0.9052], ["Sc", 0.6664, 0.6588, 0.6803], ["O", 0.0541, 0.7172, 0.8997], ["O", 0.8458, 0.1589, 0.6484], ["O", 0.8324, 0.8807, 0.8053], ["O", 0.3382, 0.6605, 0.6503], ["O", 0.988, 0.6426, 0.7042], ["O", 0.6542, 0.6743, 0.7525], ["Sc", 0.3159, 0.7979, 0.7881], ["O", 0.1358, 0.9768, 0.8524], ["O", 0.3359, 0.2992, 0.7028], ["O", 0.8694, 0.6342, 0.7805]]}, "structure_after_r2scan": {"lattice_angstrom": [[9.228, 5.328, 0.0], [-9.228, 5.328, 0.0], [0.0, 0.0, 44.769]], "sites_fractional": [["Si", 0.9995, 0.4928, 0.6124], ["Si", 0.1659, 0.8289, 0.6129], ["Si", 0.9962, 0.9893, 0.6121], ["Si", 0.1659, 0.3273, 0.6115], ["Si", 0.3328, 0.6659, 0.6123], ["Si", 0.3385, 0.1631, 0.611], ["Si", 0.4995, 0.4949, 0.6125], ["Si", 0.6638, 0.8265, 0.6131], ["Si", 0.5005, 0.9972, 0.6124], ["Si", 0.6676, 0.3282, 0.6116], ["Si", 0.8327, 0.6597, 0.6129], ["Si", 0.8325, 0.159, 0.6123], ["C", 0.1653, 0.6618, 0.5987], ["C", 0.333, 0.9952, 0.5979], ["C", 0.1661, 0.1601, 0.5991], ["C", 0.3327, 0.4966, 0.5989], ["C", 0.5001, 0.8295, 0.5984], ["C", 0.502, 0.3314, 0.5977], ["C", 0.6665, 0.6617, 0.5991], ["C", 0.8313, 0.9929, 0.5985], ["C", 0.6683, 0.163, 0.5981], ["C", 0.8343, 0.4959, 0.5984], ["C", 0.9978, 0.8264, 0.5982], ["C", 0.9996, 0.3271, 0.5982], ["Si", 0.1663, 0.6659, 0.5562], ["Si", 0.3331, 0.9989, 0.556], ["Si", 0.1662, 0.1651, 0.5561], ["Si", 0.3332, 0.4997, 0.5561], ["Si", 0.5001, 0.8327, 0.5561], ["Si", 0.5006, 0.3333, 0.5557], ["Si", 0.6668, 0.6659, 0.5563], ["Si", 0.8325, 0.9984, 0.5561], ["Si", 0.6671, 0.166, 0.556], ["Si", 0.8337, 0.4996, 0.556], ["Si", 0.9993, 0.8318, 0.556], ["Si", 0.9997, 0.3323, 0.5559], ["C", 0.1667, 0.5, 0.5419], ["C", 0.3333, 0.8333, 0.5419], ["C", 0.1667, 1.0, 0.5419], ["C", 0.3333, 0.3333, 0.5419], ["C", 0.5, 0.6667, 0.5419], ["C", 0.5, 0.1667, 0.5419], ["C", 0.6667, 0.5, 0.5419], ["C", 0.8333, 0.8333, 0.5419], ["C", 0.6667, 1.0, 0.5419], ["C", 0.8333, 0.3333, 0.5419], ["C", 0.0, 0.6667, 0.5419], ["C", 0.0, 0.1667, 0.5419], ["Si", 0.1667, 0.5, 0.4996], ["Si", 0.3333, 0.8333, 0.4996], ["Si", 0.1667, 1.0, 0.4996], ["Si", 0.3333, 0.3333, 0.4996], ["Si", 0.5, 0.6667, 0.4996], ["Si", 0.5, 0.1667, 0.4996], ["Si", 0.6667, 0.5, 0.4996], ["Si", 0.8333, 0.8333, 0.4996], ["Si", 0.6667, 1.0, 0.4996], ["Si", 0.8333, 0.3333, 0.4996], ["Si", 0.0, 0.6667, 0.4996], ["Si", 0.0, 0.1667, 0.4996], ["C", 0.1667, 0.6667, 0.4856], ["C", 0.3333, 0.0, 0.4856], ["C", 0.1667, 0.1667, 0.4856], ["C", 0.3333, 0.5, 0.4856], ["C", 0.5, 0.8333, 0.4856], ["C", 0.5, 0.3333, 0.4856], ["C", 0.6667, 0.6667, 0.4856], ["C", 0.8333, 0.0, 0.4856], ["C", 0.6667, 0.1667, 0.4856], ["C", 0.8333, 0.5, 0.4856], ["C", 0.0, 0.8333, 0.4856], ["C", 0.0, 0.3333, 0.4856], ["Si", 0.1667, 0.6667, 0.4434], ["Si", 0.3333, 0.0, 0.4434], ["Si", 0.1667, 0.1667, 0.4434], ["Si", 0.3333, 0.5, 0.4434], ["Si", 0.5, 0.8333, 0.4434], ["Si", 0.5, 0.3333, 0.4434], ["Si", 0.6667, 0.6667, 0.4434], ["Si", 0.8333, 0.0, 0.4434], ["Si", 0.6667, 0.1667, 0.4434], ["Si", 0.8333, 0.5, 0.4434], ["Si", 0.0, 0.8333, 0.4434], ["Si", 0.0, 0.3333, 0.4434], ["C", 1.0, 0.5, 0.4295], ["C", 0.1667, 0.8333, 0.4295], ["C", 0.0, 0.0, 0.4295], ["C", 0.1667, 0.3333, 0.4295], ["C", 0.3333, 0.6667, 0.4295], ["C", 0.3333, 0.1667, 0.4295], ["C", 0.5, 0.5, 0.4295], ["C", 0.6667, 0.8333, 0.4295], ["C", 0.5, 1.0, 0.4295], ["C", 0.6667, 0.3333, 0.4295], ["C", 0.8333, 0.6667, 0.4295], ["C", 0.8333, 0.1667, 0.4295], ["Si", 1.0, 0.5, 0.3872], ["Si", 0.1667, 0.8333, 0.3872], ["Si", 0.0, 0.0, 0.3872], ["Si", 0.1667, 0.3333, 0.3872], ["Si", 0.3333, 0.6667, 0.3872], ["Si", 0.3333, 0.1667, 0.3872], ["Si", 0.5, 0.5, 0.3872], ["Si", 0.6667, 0.8333, 0.3872], ["Si", 0.5, 1.0, 0.3872], ["Si", 0.6667, 0.3333, 0.3872], ["Si", 0.8333, 0.6667, 0.3872], ["Si", 0.8333, 0.1667, 0.3872], ["C", 0.1667, 0.6667, 0.3731], ["C", 0.3333, 0.0, 0.3731], ["C", 0.1667, 0.1667, 0.3731], ["C", 0.3333, 0.5, 0.3731], ["C", 0.5, 0.8333, 0.3731], ["C", 0.5, 0.3333, 0.3731], ["C", 0.6667, 0.6667, 0.3731], ["C", 0.8333, 0.0, 0.3731], ["C", 0.6667, 0.1667, 0.3731], ["C", 0.8333, 0.5, 0.3731], ["C", 0.0, 0.8333, 0.3731], ["C", 0.0, 0.3333, 0.3731], ["H", 0.1667, 0.6667, 0.3492], ["H", 0.3333, 0.0, 0.3492], ["H", 0.1667, 0.1667, 0.3492], ["H", 0.3333, 0.5, 0.3492], ["H", 0.5, 0.8333, 0.3492], ["H", 0.5, 0.3333, 0.3492], ["H", 0.6667, 0.6667, 0.3492], ["H", 0.8333, 0.0, 0.3492], ["H", 0.6667, 0.1667, 0.3492], ["H", 0.8333, 0.5, 0.3492], ["H", 0.0, 0.8333, 0.3492], ["H", 0.0, 0.3333, 0.3492], ["Si", 0.995, 0.503, 0.0007], ["Si", 0.1758, 0.8388, 0.0002], ["Si", 0.9999, 0.0037, 0.9991], ["Si", 0.1641, 0.3372, 0.0003], ["Si", 0.3268, 0.6645, 0.9997], ["Si", 0.3323, 0.1753, 0.9973], ["Si", 0.4995, 0.5036, 0.001], ["Si", 0.6631, 0.838, 0.998], ["Si", 0.5023, 0.0146, 0.0002], ["Si", 0.667, 0.3408, 0.9999], ["Si", 0.8378, 0.6721, 0.0015], ["Si", 0.8341, 0.1722, 0.9995], ["C", 0.1649, 0.6679, 0.0144], ["C", 0.3348, 0.0099, 0.0138], ["C", 0.1649, 0.1705, 0.013], ["C", 0.3324, 0.5023, 0.0142], ["C", 0.4961, 0.8372, 0.0123], ["C", 0.4989, 0.3366, 0.0138], ["C", 0.6675, 0.6728, 0.0131], ["C", 0.8317, 0.0024, 0.0127], ["C", 0.6704, 0.1749, 0.0142], ["C", 0.8319, 0.5042, 0.0152], ["C", 0.0053, 0.8396, 0.0137], ["C", 0.9992, 0.3371, 0.0141], ["Si", 0.1663, 0.6666, 0.0563], ["Si", 0.3335, 0.0024, 0.0559], ["Si", 0.1664, 0.167, 0.0556], ["Si", 0.3328, 0.5002, 0.0563], ["Si", 0.499, 0.8338, 0.0554], ["Si", 0.4994, 0.333, 0.0559], ["Si", 0.6668, 0.668, 0.0559], ["Si", 0.8328, 0.0002, 0.0556], ["Si", 0.6675, 0.1684, 0.0561], ["Si", 0.8329, 0.5003, 0.0566], ["Si", 0.0015, 0.8348, 0.056], ["Si", 0.9997, 0.3336, 0.0562], ["C", 0.1667, 0.5, 0.0702], ["C", 0.3333, 0.8333, 0.0702], ["C", 0.1667, 1.0, 0.0702], ["C", 0.3333, 0.3333, 0.0702], ["C", 0.5, 0.6667, 0.0702], ["C", 0.5, 0.1667, 0.0702], ["C", 0.6667, 0.5, 0.0702], ["C", 0.8333, 0.8333, 0.0702], ["C", 0.6667, 1.0, 0.0702], ["C", 0.8333, 0.3333, 0.0702], ["C", 0.0, 0.6667, 0.0702], ["C", 0.0, 0.1667, 0.0702], ["Si", 0.1667, 0.5, 0.1125], ["Si", 0.3333, 0.8333, 0.1125], ["Si", 0.1667, 1.0, 0.1125], ["Si", 0.3333, 0.3333, 0.1125], ["Si", 0.5, 0.6667, 0.1125], ["Si", 0.5, 0.1667, 0.1125], ["Si", 0.6667, 0.5, 0.1125], ["Si", 0.8333, 0.8333, 0.1125], ["Si", 0.6667, 1.0, 0.1125], ["Si", 0.8333, 0.3333, 0.1125], ["Si", 0.0, 0.6667, 0.1125], ["Si", 0.0, 0.1667, 0.1125], ["C", 0.1667, 0.6667, 0.1266], ["C", 0.3333, 0.0, 0.1266], ["C", 0.1667, 0.1667, 0.1266], ["C", 0.3333, 0.5, 0.1266], ["C", 0.5, 0.8333, 0.1266], ["C", 0.5, 0.3333, 0.1266], ["C", 0.6667, 0.6667, 0.1266], ["C", 0.8333, 0.0, 0.1266], ["C", 0.6667, 0.1667, 0.1266], ["C", 0.8333, 0.5, 0.1266], ["C", 0.0, 0.8333, 0.1266], ["C", 0.0, 0.3333, 0.1266], ["Si", 0.1667, 0.6667, 0.1687], ["Si", 0.3333, 0.0, 0.1687], ["Si", 0.1667, 0.1667, 0.1687], ["Si", 0.3333, 0.5, 0.1687], ["Si", 0.5, 0.8333, 0.1687], ["Si", 0.5, 0.3333, 0.1687], ["Si", 0.6667, 0.6667, 0.1687], ["Si", 0.8333, 0.0, 0.1687], ["Si", 0.6667, 0.1667, 0.1687], ["Si", 0.8333, 0.5, 0.1687], ["Si", 0.0, 0.8333, 0.1687], ["Si", 0.0, 0.3333, 0.1687], ["C", 1.0, 0.5, 0.1827], ["C", 0.1667, 0.8333, 0.1827], ["C", 0.0, 0.0, 0.1827], ["C", 0.1667, 0.3333, 0.1827], ["C", 0.3333, 0.6667, 0.1827], ["C", 0.3333, 0.1667, 0.1827], ["C", 0.5, 0.5, 0.1827], ["C", 0.6667, 0.8333, 0.1827], ["C", 0.5, 1.0, 0.1827], ["C", 0.6667, 0.3333, 0.1827], ["C", 0.8333, 0.6667, 0.1827], ["C", 0.8333, 0.1667, 0.1827], ["Si", 1.0, 0.5, 0.225], ["Si", 0.1667, 0.8333, 0.225], ["Si", 0.0, 0.0, 0.225], ["Si", 0.1667, 0.3333, 0.225], ["Si", 0.3333, 0.6667, 0.225], ["Si", 0.3333, 0.1667, 0.225], ["Si", 0.5, 0.5, 0.225], ["Si", 0.6667, 0.8333, 0.225], ["Si", 0.5, 1.0, 0.225], ["Si", 0.6667, 0.3333, 0.225], ["Si", 0.8333, 0.6667, 0.225], ["Si", 0.8333, 0.1667, 0.225], ["C", 0.1667, 0.6667, 0.2391], ["C", 0.3333, 0.0, 0.2391], ["C", 0.1667, 0.1667, 0.2391], ["C", 0.3333, 0.5, 0.2391], ["C", 0.5, 0.8333, 0.2391], ["C", 0.5, 0.3333, 0.2391], ["C", 0.6667, 0.6667, 0.2391], ["C", 0.8333, 0.0, 0.2391], ["C", 0.6667, 0.1667, 0.2391], ["C", 0.8333, 0.5, 0.2391], ["C", 0.0, 0.8333, 0.2391], ["C", 0.0, 0.3333, 0.2391], ["H", 0.1667, 0.6667, 0.263], ["H", 0.3333, 0.0, 0.263], ["H", 0.1667, 0.1667, 0.263], ["H", 0.3333, 0.5, 0.263], ["H", 0.5, 0.8333, 0.263], ["H", 0.5, 0.3333, 0.263], ["H", 0.6667, 0.6667, 0.263], ["H", 0.8333, 0.0, 0.263], ["H", 0.6667, 0.1667, 0.263], ["H", 0.8333, 0.5, 0.263], ["H", 0.0, 0.8333, 0.263], ["H", 0.0, 0.3333, 0.263], ["O", 0.5365, 0.2106, 0.7533], ["O", 0.142, 0.5729, 0.769], ["Y", 0.4671, 0.861, 0.685], ["O", 0.7817, 0.302, 0.782], ["Y", 0.6987, 0.1514, 0.7336], ["O", 0.2348, 0.4519, 0.9048], ["Y", 0.5064, 0.1586, 0.8017], ["O", 0.8335, 0.8128, 0.7004], ["O", 0.5214, 0.599, 0.8263], ["O", 0.6644, 0.0608, 0.9116], ["O", 0.949, 0.3704, 0.9073], ["Y", 0.8063, 0.873, 0.7501], ["O", 0.9656, 0.0871, 0.886], ["O", 0.4036, 0.0589, 0.8551], ["Y", 0.0622, 0.3178, 0.8706], ["Y", 0.2071, 0.7797, 0.8587], ["O", 0.8284, 0.6483, 0.6506], ["Y", 0.5605, 0.9826, 0.8688], ["O", 0.6698, 0.3302, 0.6482], ["Sc", 0.9907, 0.3113, 0.6766], ["O", 0.4914, 0.0741, 0.7043], ["O", 0.1333, 0.7499, 0.8111], ["Sc", 0.016, 0.8025, 0.6804], ["O", 0.5707, 0.3968, 0.8002], ["O", 0.1665, 0.9587, 0.7039], ["O", 0.3548, 0.175, 0.6475], ["Sc", 0.328, 0.5082, 0.6723], ["O", 0.5023, 0.7842, 0.7735], ["O", 0.6526, 0.8455, 0.9608], ["Sc", 0.1237, 0.4857, 0.9378], ["O", 0.6395, 0.047, 0.8199], ["Sc", 0.9067, 0.53, 0.8824], ["Y", 0.3613, 0.3921, 0.8073], ["Sc", 0.8321, 0.1637, 0.8], ["O", 0.3165, 0.9629, 0.7744], ["O", 0.3862, 0.789, 0.8919], ["Sc", 0.7219, 0.613, 0.8137], ["O", 0.6463, 0.8324, 0.8616], ["Y", 0.8375, 0.0103, 0.9308], ["Y", 0.9818, 0.5115, 0.8049], ["O", 0.4924, 0.4832, 0.9052], ["Y", 0.4591, 0.8546, 0.9398], ["O", 0.6562, 0.4546, 0.6999], ["O", 0.8452, 0.3245, 0.7042], ["Sc", 0.7531, 0.2709, 0.9329], ["O", 0.1968, 0.8402, 0.964], ["O", 0.2776, 0.3375, 0.8538], ["Y", 0.178, 0.1337, 0.6769], ["Sc", 0.8201, 0.9761, 0.6775], ["Sc", 0.4386, 0.6189, 0.7443], ["O", 0.8248, 0.7941, 0.9123], ["O", 0.0077, 0.2989, 0.8195], ["Sc", 0.51, 0.2449, 0.68], ["O", 0.327, 0.1987, 0.9609], ["O", 0.4949, 0.4961, 0.6497], ["O", 0.9951, 0.9976, 0.962], ["Y", 0.0279, 0.829, 0.9379], ["O", 0.055, 0.5312, 0.8534], ["O", 0.9838, 0.4961, 0.9644], ["Sc", 0.1271, 0.5931, 0.7253], ["O", 0.3231, 0.7493, 0.7241], ["O", 0.9887, 0.9744, 0.6493], ["O", 0.5114, 0.0378, 0.9643], ["O", 0.9984, 0.1469, 0.6996], ["Y", 0.1035, 0.9284, 0.798], ["O", 0.838, 0.1759, 0.9626], ["Sc", 0.3359, 0.3652, 0.9375], ["O", 0.1671, 0.3251, 0.6492], ["O", 0.3114, 0.6504, 0.9625], ["O", 0.6726, 0.3555, 0.9634], ["Y", 0.6772, 0.4536, 0.7536], ["Sc", 0.3362, 0.0617, 0.7327], ["O", 0.6628, 0.8196, 0.6504], ["O", 0.1658, 0.4427, 0.7047], ["O", 0.0557, 0.0172, 0.7581], ["Sc", 0.5853, 0.8107, 0.8161], ["O", 0.4863, 0.6403, 0.6992], ["Sc", 0.8327, 0.4744, 0.6773], ["O", 0.1572, 0.8255, 0.6487], ["Y", 0.4291, 0.5901, 0.8749], ["O", 0.2897, 0.156, 0.8103], ["O", 0.8291, 0.6263, 0.8501], ["O", 0.1663, 0.35, 0.9629], ["Y", 0.6788, 0.5476, 0.9332], ["O", 0.8513, 0.6766, 0.9651], ["O", 0.4956, 0.5036, 0.9642], ["O", 0.3031, 0.4165, 0.7619], ["Y", 0.8679, 0.8599, 0.8666], ["O", 0.9884, 0.4714, 0.6492], ["O", 0.5046, 0.0019, 0.648], ["Y", 0.0992, 0.2304, 0.7443], ["O", 0.385, 0.7781, 0.8288], ["O", 0.6805, 0.958, 0.71], ["Sc", 0.2663, 0.135, 0.8546], ["O", 0.86, 0.1082, 0.7586], ["O", 0.7277, 0.4114, 0.9054], ["Sc", 0.658, 0.6362, 0.6813], ["O", 0.0574, 0.7187, 0.8988], ["O", 0.8434, 0.1496, 0.6491], ["O", 0.7985, 0.8407, 0.8039], ["O", 0.3353, 0.6681, 0.6494], ["O", 0.9828, 0.6304, 0.704], ["O", 0.632, 0.634, 0.7509], ["Sc", 0.3051, 0.7725, 0.7858], ["O", 0.0966, 0.9422, 0.8486], ["O", 0.3504, 0.2417, 0.7087], ["O", 0.8552, 0.6049, 0.7823]]}, "definitions": "The barrier for holes is the channel's valence edge less the insulator's, and that for electrons is the insulator's conduction edge less the channel's. By our own rule, the glass's valence edge passes over one filled level for every 20 anions, which in oxides usually puts it 0.2 to 0.7 eV under the highest, and with nitrogen can put it further. Its conduction edge passes over up to as many empty levels that are spread over fewer than ten atoms.", "run_times": ["r²SCAN and HSE06 on the channel's crystal (8 atoms): 8 s on 16 vCPUs (Intel Xeon).", "melt, quench and vibrations of the glass with PET-MAD, 6 runs (100 atoms): 1,968 to 2,043 s each on 4 vCPUs (AMD EPYC).", "r²SCAN relaxation of the glass in the DFT code, 6 runs (100 atoms): 74 to 296 s each on 16 vCPUs (AMD EPYC).", "levels of the glass in the DFT code, once with HSE06 and twice with dielectric-dependent PBE0, 6 runs (100 atoms): 212 to 437 s each on 16 vCPUs (AMD EPYC, Intel Xeon).", "melt and quench of the insulator on the channel with PET-MAD, 10 runs (275 atoms): 1,069 to 1,766 s each on 16 vCPUs (AMD EPYC).", "r²SCAN relaxation of the stack in the DFT code, 10 runs (371 atoms): 182 to 312 s each on 16 vCPUs (AMD EPYC, Intel Xeon)."]}